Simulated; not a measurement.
{"formula": "C6H2O2Cl4·3H2O", "space_group": "P-1", "property": "effective masses", "method": {"name": "r²SCAN+rVV10 without spin–orbit coupling or phonons, as the bare bands' conductivity masses, averaged over each edge's carriers at 300 K", "program": "The DFT code and BoltzTraP2 26.3.1"}, "notes": ["A carrier's mass is the harmonic mean over directions.", "The distance to the next band is the least at one k-point, among the states within 0.1 eV of the edge.", "Values are capped at 50 mₑ. A heavier mass is only rough, and the interpolation's noise can make it far too light.", "Coordinates of k are in the reciprocal axes of the conventional cell.", "The remaining notes are on the crystal's structure and ground state.", "In a crystal of molecules, the gap in r²SCAN+rVV10 was typically 35 to 45% narrower than by G₀W₀ in our tests."], "caution": "Some of these results are doubtful; see the notes after them.", "values": {"electron_mass_mₑ": 1.1, "electron_masses_by_direction_mₑ": {"at 3° from b": 0.47, "at 5° from the normal to the ab plane": 2.6, "at 5° from a": 8.7}, "electron_density_of_states_mass_mₑ": 1.7, "effective_density_of_conduction_states_at_300_K_per_cm3": 5.4e+19, "conduction_bottom_at": "Γ", "distance_to_the_next_conduction_band_eV": 0.12, "hole_mass_mₑ": 5.4, "hole_masses_by_direction_mₑ": {"along a": 2.2, "at 20° from c": 12, "normal to the ac plane": "over 50"}, "hole_density_of_states_mass_mₑ": 6.8, "effective_density_of_valence_states_at_300_K_per_cm3": 4.5e+20, "valence_top_at": "zone-boundary point k = (0, 0.5, 0)", "distance_to_the_next_valence_band_eV": 0.39}, "structure": {"cell": {"a": 6.543, "b": 9.425, "c": 9.42, "alpha": 108.59, "beta": 110.34, "gamma": 91.13}, "sites": [["C", "2i", 0.1547, 0.3014, 0.3404], ["C", "2i", 0.1671, 0.4507, 0.3414], ["C", "2i", 0.23, 0.276, 0.4867], ["C", "2i", 0.2492, 0.57, 0.4891], ["C", "2i", 0.3108, 0.3953, 0.6345], ["C", "2i", 0.3197, 0.5435, 0.6352], ["H", "2i", -0.02, 0.1047, 0.1906], ["H", "2i", 0.0459, 0.3875, 0.1046], ["H", "2i", 0.0878, 0.6646, 0.1543], ["H", "2i", 0.1408, 0.1383, 0.8939], ["H", "2i", 0.1809, 0.7924, 0.1089], ["H", "2i", 0.3342, 0.0543, 0.854], ["H", "2i", 0.3155, 0.9968, 0.0647], ["H", "2i", 0.391, 0.0227, 0.2466], ["O", "2i", 0.0472, 0.726, 0.0859], ["O", "2i", 0.0779, 0.1901, 0.1956], ["O", "2i", 0.1001, 0.4806, 0.2042], ["O", "2i", 0.2107, 0.0465, 0.8885], ["O", "2i", 0.3841, 0.9493, 0.1457], ["Cl", "2i", 0.2231, 0.0913, 0.4799], ["Cl", "2i", 0.2575, 0.7515, 0.4858], ["Cl", "2i", 0.4005, 0.3602, 0.8121], ["Cl", "2i", 0.4194, 0.6928, 0.8148]], "relaxed_in": "r²SCAN+rVV10", "starting_structure": "a measured one from the Crystallography Open Database"}, "ground_state": {"method": "r²SCAN+rVV10", "program": "dft", "energy_above_hull_meV_per_atom": 156, "magnetic_order": "none"}, "notes_on_the_results": {"notes": ["The valence band comes within 0.02 eV of its top at Γ too.", "Holes, whose edge lies at the zone-boundary point k = (0, 0.5, 0): 2.18 mₑ along a, 11.5 at 20° from c and 170 normal to the ac plane, with a harmonic mean of 5.44. Their band comes within 0.02 eV of that edge at Γ, where the gap counts as direct. Their density-of-states mass, with all bands and valleys, is 6.85 mₑ. At the edge's own wavevector, the next band lies 0.54 eV lower. Among the states within 0.1 eV of the edge, that vertical distance falls to about 0.39 eV."], "on_the_method": {"known_error": "We have no test on crystals of molecules or on bands as narrow as its holes', whose masses depend strongly on the functional, and whose real carriers often hop as small polarons."}}, "run_times": {"this_property": ["r²SCAN+rVV10 single point with band energies, 6 runs (46 atoms, 24 k-points): from 11 s (bands at 1 k-point) to 77 s (bands at 297 k-points) on 16 vCPUs, summing to 3.9 min.", "BoltzTraP2, band interpolation and Boltzmann transport (46 atoms, 5 bands, 603 irreducible k-points): 6 s on 4 vCPUs (AMD EPYC).", "Together these used 62 vCPU-minutes."]}}